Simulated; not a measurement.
{"formula": "In2TiF6", "space_group": "P-3m1", "property": "spin–orbit splittings at the band edges", "method": {"name": "r²SCAN with spin–orbit coupling", "program": "dft", "known_error": "In our tests on 11 semiconductors with no atom heavier than tellurium, r²SCAN's split-off energies were typically 5% under the measured ones (in Carrier and Wei, arXiv:cond-mat/0403409), while its gaps are usually too narrow, and its spin splittings have had only one test against measurement (Sakano et al., arXiv:1205.3005)."}, "notes": ["The bands, and so the gap, were made self-consistent with spin–orbit coupling, with no atom moved.", "The crystal has an inversion, which with time reversal keeps every level twofold, so no band's spins are split.", "The remaining notes are on the crystal's structure and ground state.", "In our tests on five chlorides and bromides, the gap in r²SCAN with a U was up to 1.5 eV too narrow. We have tested no fluoride, whose gap may be several eV too narrow."], "values": {"r²SCAN_gap_without_the_coupling_eV": 2.7, "r²SCAN_gap_with_the_coupling_eV": 2.69, "valence_top_at": "L", "conduction_bottom_at": "Γ", "valence_spin_splitting_meV": 0, "valence_spin_splitting_coefficient_α_eV_Å": 0, "conduction_spin_splitting_meV": 0, "conduction_spin_splitting_coefficient_α_eV_Å": 0}, "structure": {"cell": {"a": 5.934, "c": 4.759}, "sites": [["In", "2d", "1/3", "2/3", 0.3719], ["Ti", "1a", 0, 0, 0], ["F", "6i", 0.151, 0.849, 0.7764]], "relaxed_in": "r²SCAN+U (U = 1.4 eV on Ti)", "starting_structure": "a calculated one, made by putting other elements into a structure from the Materials Project or the Crystallography Open Database and relaxing it with the learned potential PET-OMat"}, "ground_state": {"method": "r²SCAN+U", "program": "dft", "energy_above_hull_meV_per_atom": 41, "magnetic_order": "none"}, "notes_on_the_results": {"notes": ["Without the coupling, the conduction edge at Γ has three levels within 8.7 meV. With it, the second pair of levels there lies 5.4 meV higher than the first, and the third 30 meV higher. The closest fit to one threefold level has a split-off energy of 27 meV, with the reverse of the coupling's sign in p orbitals. That doesn't count as a value, since unrelated levels can fit so small an energy by chance.", "Without the coupling, the valence edge isn't a threefold level that lies clear of the other bands, so it gets no split-off energy.", "The remaining notes are on the crystal's structure and ground state.", "Another structure of this formula, one from Alexandria in space group C2/m, lies 24 meV per atom below the crystal."]}, "run_times": {"this_property": ["r²SCAN single point, 2 runs (9 atoms): 6 s (80 k-points) and 8 s (384 k-points) on 4 vCPUs (AMD EPYC).", "r²SCAN single point with band energies, 2 runs (9 atoms, 80 k-points): 6 s (bands at 25 k-points) and 9 s (bands at 68 k-points) on 4 vCPUs (AMD EPYC).", "r²SCAN+SOC single point with band energies (9 atoms, 80 k-points, with a search for the band edges over many further k-points): 7 s on 16 vCPUs (AMD EPYC).", "Together these used 3.8 vCPU-minutes."]}}